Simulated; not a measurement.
{"series": "Core levels of the products of the adsorption of SiCl4 on the close-packed faces of bare metals", "what_changes": "the metal", "about": "These values are gathered from the members' own records, and the series may have further members that aren't given here. A pair of members is compared in the methods that have both. The methods disagree on it if two put it in opposite orders, each by more than any stated margin, and it's otherwise too close to tell if one is within that margin. Signs are counted likewise. A percentage is null where the mean size is within the margin. Agreement between methods doesn't show that they're right.", "quantities": [{"quantity": "Si 2p3/2 binding energy from the Fermi level, in eV", "methods_and_checks": ["Plane-wave PAW DFT in VASP 6.6.1, as the difference of total energies with and without a core hole, corrected on a surface for the hole's periodic images. Each functional takes the same structure, which r²SCAN+rVV10 in our DFT code relaxed, mostly from a learned potential's proposal. Each element's binding energies are tied to one measured line, so the functionals' agreement on their size shows little, and it's their changes between members that test them. The runs have a frozen core, and on our test molecules r²SCAN's 2p shifts of Al, Si, P and S were on average 6 to 7% larger than all-electron PySCF's, by up to 0.6 eV, and some metals' were off by as large a share or more. A small shift whose initial- and final-state parts nearly cancel can be off by a larger one. A member with unlike atoms of an element gives the sort that its note names. Unless the quantity names an element, that atom can be of another element from one member to the next, as the one that binds comes first. Outside metals each face has its own zero, its vacuum level, so a change of binding energy between faces includes that of their potentials, and spectra wouldn't show it as it stands. Members can differ in their site and coverage, and their own records have the known errors."], "members": [{"member": "bare Al(111)", "note": "2p3/2 of Si in Cl3Si, bonded to 3 Cl, and to Al of the surface; its sort is unchecked against measurements", "r²SCAN": 101.69, "RPBE": 101.59, "PBEsol": 101.65}, {"member": "bare Co(0001)", "note": "2p3/2 of Si in Cl2Si, bonded to 2 Cl, and to 2 Co of the surface; its sort is unchecked against measurements", "r²SCAN": 100.44, "RPBE": 100.47, "PBEsol": 100.54}, {"member": "bare Cu(111)", "note": "2p3/2 of Si in Cl3Si, bonded to 3 Cl, and to Cu of the surface; its sort is unchecked against measurements", "r²SCAN": 101.47, "RPBE": 101.39, "PBEsol": 101.41}, {"member": "bare Mo(110)", "note": "2p3/2 of Si in ClSi, bonded to Cl, and to 4 Mo of the surface; its sort is unchecked against measurements", "r²SCAN": 99.11, "RPBE": 99.19, "PBEsol": 99.33}, {"member": "bare Ru(0001)", "note": "2p3/2 of Si in Cl3Si, bonded to 3 Cl, and to 2 Ru of the surface; its sort is unchecked against measurements", "r²SCAN": 101.39, "RPBE": 101.32, "PBEsol": 101.34}, {"member": "bare Rh(111)", "note": "2p3/2 of Si in Cl3Si, bonded to 3 Cl, and to Rh of the surface; its sort is unchecked against measurements", "r²SCAN": 101.45, "RPBE": 101.37, "PBEsol": 101.38}, {"member": "bare Pd(111)", "note": "2p3/2 of Si in Cl3Si, bonded to 3 Cl, and to 3 Pd of the surface; its sort is unchecked against measurements", "r²SCAN": 101.07, "RPBE": 101.04, "PBEsol": 101.05}, {"member": "bare Ta(110)", "note": "2p3/2 of Si in ClSi, bonded to Cl, and to 4 Ta of the surface; its sort is unchecked against measurements", "r²SCAN": 98.9, "RPBE": 99.0, "PBEsol": 99.14}, {"member": "bare W(110)", "note": "2p3/2 of Si in ClSi, bonded to Cl, and to 4 W of the surface; its sort is unchecked against measurements", "r²SCAN": 99.34, "RPBE": 99.39, "PBEsol": 99.53}, {"member": "bare Ir(111)", "note": "2p3/2 of Si in Cl3Si, bonded to 3 Cl, and to Ir of the surface; its sort is unchecked against measurements", "r²SCAN": 101.37, "RPBE": 101.31, "PBEsol": 101.31}], "agreement": {"margin": 0.1, "all methods": {"on_each_member's_sign": {"agree": 10, "disagree": 0}, "on_each_pair's_order": {"agree": 39, "disagree": 0, "too_close_to_tell": 6}}, "RPBE against r²SCAN": {"on_each_member's_sign": {"agree": 10, "disagree": 0}, "on_each_pair's_order": {"agree": 39, "disagree": 0, "too_close_to_tell": 6}, "mean_difference": -0.016, "mean_absolute_difference_as_percent_of_the_mean_size": 0.1, "mean_absolute_difference_in_changes_between_members_as_percent_of_their_mean_size": 7.0}, "PBEsol against r²SCAN": {"on_each_member's_sign": {"agree": 10, "disagree": 0}, "on_each_pair's_order": {"agree": 39, "disagree": 0, "too_close_to_tell": 6}, "mean_difference": 0.045, "mean_absolute_difference_as_percent_of_the_mean_size": 0.1, "mean_absolute_difference_in_changes_between_members_as_percent_of_their_mean_size": 11.7}}}, {"quantity": "shift from free SiCl4's Si bonded to 4 Cl, in eV", "methods_and_checks": ["Plane-wave PAW DFT in VASP 6.6.1, as the difference of total energies with and without a core hole, corrected on a surface for the hole's periodic images. Each functional takes the same structure, which r²SCAN+rVV10 in our DFT code relaxed, mostly from a learned potential's proposal. Each element's binding energies are tied to one measured line, so the functionals' agreement on their size shows little, and it's their changes between members that test them. The runs have a frozen core, and on our test molecules r²SCAN's 2p shifts of Al, Si, P and S were on average 6 to 7% larger than all-electron PySCF's, by up to 0.6 eV, and some metals' were off by as large a share or more. A small shift whose initial- and final-state parts nearly cancel can be off by a larger one. A member with unlike atoms of an element gives the sort that its note names. Unless the quantity names an element, that atom can be of another element from one member to the next, as the one that binds comes first. Outside metals each face has its own zero, its vacuum level, so a change of binding energy between faces includes that of their potentials, and spectra wouldn't show it as it stands. Members can differ in their site and coverage, and their own records have the known errors."], "members": [{"member": "bare Al(111)", "note": "2p3/2 of Si in Cl3Si, bonded to 3 Cl, and to Al of the surface; counted from free SiCl4's Si bonded to 4 Cl; its sort is unchecked against measurements", "r²SCAN": -4.44, "RPBE": -4.35, "PBEsol": -4.24}, {"member": "bare Co(0001)", "note": "2p3/2 of Si in Cl2Si, bonded to 2 Cl, and to 2 Co of the surface; counted from free SiCl4's Si bonded to 4 Cl; its sort is unchecked against measurements", "r²SCAN": -4.75, "RPBE": -4.66, "PBEsol": -4.34}, {"member": "bare Cu(111)", "note": "2p3/2 of Si in Cl3Si, bonded to 3 Cl, and to Cu of the surface; counted from free SiCl4's Si bonded to 4 Cl; its sort is unchecked against measurements", "r²SCAN": -3.88, "RPBE": -3.91, "PBEsol": -3.66}, {"member": "bare Mo(110)", "note": "2p3/2 of Si in ClSi, bonded to Cl, and to 4 Mo of the surface; counted from free SiCl4's Si bonded to 4 Cl; its sort is unchecked against measurements", "r²SCAN": -6.46, "RPBE": -6.28, "PBEsol": -5.92}, {"member": "bare Ru(0001)", "note": "2p3/2 of Si in Cl3Si, bonded to 3 Cl, and to 2 Ru of the surface; counted from free SiCl4's Si bonded to 4 Cl; its sort is unchecked against measurements", "r²SCAN": -3.77, "RPBE": -3.73, "PBEsol": -3.47}, {"member": "bare Rh(111)", "note": "2p3/2 of Si in Cl3Si, bonded to 3 Cl, and to Rh of the surface; counted from free SiCl4's Si bonded to 4 Cl; its sort is unchecked against measurements", "r²SCAN": -3.62, "RPBE": -3.58, "PBEsol": -3.32}, {"member": "bare Pd(111)", "note": "2p3/2 of Si in Cl3Si, bonded to 3 Cl, and to 3 Pd of the surface; counted from free SiCl4's Si bonded to 4 Cl; its sort is unchecked against measurements", "r²SCAN": -3.85, "RPBE": -3.79, "PBEsol": -3.54}, {"member": "bare Ta(110)", "note": "2p3/2 of Si in ClSi, bonded to Cl, and to 4 Ta of the surface; counted from free SiCl4's Si bonded to 4 Cl; its sort is unchecked against measurements", "r²SCAN": -6.41, "RPBE": -6.25, "PBEsol": -5.96}, {"member": "bare W(110)", "note": "2p3/2 of Si in ClSi, bonded to Cl, and to 4 W of the surface; counted from free SiCl4's Si bonded to 4 Cl; its sort is unchecked against measurements", "r²SCAN": -5.94, "RPBE": -5.84, "PBEsol": -5.54}, {"member": "bare Ir(111)", "note": "2p3/2 of Si in Cl3Si, bonded to 3 Cl, and to Ir of the surface; counted from free SiCl4's Si bonded to 4 Cl; its sort is unchecked against measurements", "r²SCAN": -3.27, "RPBE": -3.25, "PBEsol": -3.03}], "agreement": {"margin": 0.1, "all methods": {"on_each_member's_sign": {"agree": 10, "disagree": 0}, "on_each_pair's_order": {"agree": 41, "disagree": 0, "too_close_to_tell": 4}}, "RPBE against r²SCAN": {"on_each_member's_sign": {"agree": 10, "disagree": 0}, "on_each_pair's_order": {"agree": 42, "disagree": 0, "too_close_to_tell": 3}, "mean_difference": 0.075, "mean_absolute_difference_as_percent_of_the_mean_size": 1.7, "mean_absolute_difference_in_changes_between_members_as_percent_of_their_mean_size": 5.4}, "PBEsol against r²SCAN": {"on_each_member's_sign": {"agree": 10, "disagree": 0}, "on_each_pair's_order": {"agree": 41, "disagree": 0, "too_close_to_tell": 4}, "mean_difference": 0.337, "mean_absolute_difference_as_percent_of_the_mean_size": 7.3, "mean_absolute_difference_in_changes_between_members_as_percent_of_their_mean_size": 9.4}}}, {"quantity": "Cl 2p3/2 binding energy from the Fermi level, in eV", "methods_and_checks": ["Plane-wave PAW DFT in VASP 6.6.1, as the difference of total energies with and without a core hole, corrected on a surface for the hole's periodic images. Each functional takes the same structure, which r²SCAN+rVV10 in our DFT code relaxed, mostly from a learned potential's proposal. Each element's binding energies are tied to one measured line, so the functionals' agreement on their size shows little, and it's their changes between members that test them. The runs have a frozen core, and on our test molecules r²SCAN's 2p shifts of Al, Si, P and S were on average 6 to 7% larger than all-electron PySCF's, by up to 0.6 eV, and some metals' were off by as large a share or more. A small shift whose initial- and final-state parts nearly cancel can be off by a larger one. A member with unlike atoms of an element gives the sort that its note names. Unless the quantity names an element, that atom can be of another element from one member to the next, as the one that binds comes first. Outside metals each face has its own zero, its vacuum level, so a change of binding energy between faces includes that of their potentials, and spectra wouldn't show it as it stands. Members can differ in their site and coverage, and their own records have the known errors."], "members": [{"member": "bare Al(111)", "note": "2p3/2 of Cl, bonded to Al of the surface; its sort is unchecked against measurements", "r²SCAN": 198.05, "RPBE": 198.08, "PBEsol": 198.15}, {"member": "bare Co(0001)", "note": "2p3/2 of Cl, bonded to 3 Co of the surface; its sort is unchecked against measurements", "r²SCAN": 198.63, "RPBE": 198.67, "PBEsol": 198.7}, {"member": "bare Cu(111)", "note": "2p3/2 of Cl, bonded to 3 Cu of the surface; its sort is unchecked against measurements", "r²SCAN": 198.32, "RPBE": 198.38, "PBEsol": 198.39}, {"member": "bare Mo(110)", "note": "2p3/2 of Cl, bonded to 3 Mo of the surface; its sort is unchecked against measurements", "r²SCAN": 199.27, "RPBE": 199.32, "PBEsol": 199.37}, {"member": "bare Ru(0001)", "note": "2p3/2 of Cl, bonded to 3 Ru of the surface; its sort is unchecked against measurements", "r²SCAN": 198.8, "RPBE": 198.87, "PBEsol": 198.93}, {"member": "bare Rh(111)", "note": "2p3/2 of Cl, bonded to 3 Rh of the surface; its sort is unchecked against measurements", "r²SCAN": 198.63, "RPBE": 198.71, "PBEsol": 198.77}, {"member": "bare Pd(111)", "note": "2p3/2 of Cl, bonded to 3 Pd of the surface; its sort is unchecked against measurements", "r²SCAN": 198.0, "RPBE": 198.09, "PBEsol": 198.15}, {"member": "bare Ta(110)", "note": "2p3/2 of Cl, bonded to 3 Ta of the surface; its sort is unchecked against measurements", "r²SCAN": 199.63, "RPBE": 199.67, "PBEsol": 199.69}, {"member": "bare W(110)", "note": "2p3/2 of Cl, bonded to 3 W of the surface; its sort is unchecked against measurements", "r²SCAN": 199.53, "RPBE": 199.58, "PBEsol": 199.62}, {"member": "bare Ir(111)", "note": "2p3/2 of Cl, bonded to 3 Ir of the surface; its sort is unchecked against measurements", "r²SCAN": 198.75, "RPBE": 198.84, "PBEsol": 198.89}], "agreement": {"margin": 0.1, "all methods": {"on_each_member's_sign": {"agree": 10, "disagree": 0}, "on_each_pair's_order": {"agree": 41, "disagree": 0, "too_close_to_tell": 4}}, "RPBE against r²SCAN": {"on_each_member's_sign": {"agree": 10, "disagree": 0}, "on_each_pair's_order": {"agree": 41, "disagree": 0, "too_close_to_tell": 4}, "mean_difference": 0.06, "mean_absolute_difference_as_percent_of_the_mean_size": 0.0, "mean_absolute_difference_in_changes_between_members_as_percent_of_their_mean_size": 3.8}, "PBEsol against r²SCAN": {"on_each_member's_sign": {"agree": 10, "disagree": 0}, "on_each_pair's_order": {"agree": 41, "disagree": 0, "too_close_to_tell": 4}, "mean_difference": 0.105, "mean_absolute_difference_as_percent_of_the_mean_size": 0.1, "mean_absolute_difference_in_changes_between_members_as_percent_of_their_mean_size": 5.8}}}, {"quantity": "shift from free SiCl4's Cl bonded to Si, in eV", "methods_and_checks": ["Plane-wave PAW DFT in VASP 6.6.1, as the difference of total energies with and without a core hole, corrected on a surface for the hole's periodic images. Each functional takes the same structure, which r²SCAN+rVV10 in our DFT code relaxed, mostly from a learned potential's proposal. Each element's binding energies are tied to one measured line, so the functionals' agreement on their size shows little, and it's their changes between members that test them. The runs have a frozen core, and on our test molecules r²SCAN's 2p shifts of Al, Si, P and S were on average 6 to 7% larger than all-electron PySCF's, by up to 0.6 eV, and some metals' were off by as large a share or more. A small shift whose initial- and final-state parts nearly cancel can be off by a larger one. A member with unlike atoms of an element gives the sort that its note names. Unless the quantity names an element, that atom can be of another element from one member to the next, as the one that binds comes first. Outside metals each face has its own zero, its vacuum level, so a change of binding energy between faces includes that of their potentials, and spectra wouldn't show it as it stands. Members can differ in their site and coverage, and their own records have the known errors."], "members": [{"member": "bare Al(111)", "note": "2p3/2 of Cl, bonded to Al of the surface; counted from free SiCl4's Cl bonded to Si; its sort is unchecked against measurements", "r²SCAN": -4.6, "RPBE": -4.56, "PBEsol": -4.45}, {"member": "bare Co(0001)", "note": "2p3/2 of Cl, bonded to 3 Co of the surface; counted from free SiCl4's Cl bonded to Si; its sort is unchecked against measurements", "r²SCAN": -3.07, "RPBE": -3.15, "PBEsol": -2.89}, {"member": "bare Cu(111)", "note": "2p3/2 of Cl, bonded to 3 Cu of the surface; counted from free SiCl4's Cl bonded to Si; its sort is unchecked against measurements", "r²SCAN": -3.55, "RPBE": -3.62, "PBEsol": -3.38}, {"member": "bare Mo(110)", "note": "2p3/2 of Cl, bonded to 3 Mo of the surface; counted from free SiCl4's Cl bonded to Si; its sort is unchecked against measurements", "r²SCAN": -2.81, "RPBE": -2.84, "PBEsol": -2.59}, {"member": "bare Ru(0001)", "note": "2p3/2 of Cl, bonded to 3 Ru of the surface; counted from free SiCl4's Cl bonded to Si; its sort is unchecked against measurements", "r²SCAN": -2.87, "RPBE": -2.87, "PBEsol": -2.59}, {"member": "bare Rh(111)", "note": "2p3/2 of Cl, bonded to 3 Rh of the surface; counted from free SiCl4's Cl bonded to Si; its sort is unchecked against measurements", "r²SCAN": -2.95, "RPBE": -2.92, "PBEsol": -2.64}, {"member": "bare Pd(111)", "note": "2p3/2 of Cl, bonded to 3 Pd of the surface; counted from free SiCl4's Cl bonded to Si; its sort is unchecked against measurements", "r²SCAN": -3.44, "RPBE": -3.43, "PBEsol": -3.15}, {"member": "bare Ta(110)", "note": "2p3/2 of Cl, bonded to 3 Ta of the surface; counted from free SiCl4's Cl bonded to Si; its sort is unchecked against measurements", "r²SCAN": -2.19, "RPBE": -2.27, "PBEsol": -2.12}, {"member": "bare W(110)", "note": "2p3/2 of Cl, bonded to 3 W of the surface; counted from free SiCl4's Cl bonded to Si; its sort is unchecked against measurements", "r²SCAN": -2.27, "RPBE": -2.34, "PBEsol": -2.16}, {"member": "bare Ir(111)", "note": "2p3/2 of Cl, bonded to 3 Ir of the surface; counted from free SiCl4's Cl bonded to Si; its sort is unchecked against measurements", "r²SCAN": -2.41, "RPBE": -2.42, "PBEsol": -2.17}], "agreement": {"margin": 0.1, "all methods": {"on_each_member's_sign": {"agree": 10, "disagree": 0}, "on_each_pair's_order": {"agree": 39, "disagree": 0, "too_close_to_tell": 6}}, "RPBE against r²SCAN": {"on_each_member's_sign": {"agree": 10, "disagree": 0}, "on_each_pair's_order": {"agree": 40, "disagree": 0, "too_close_to_tell": 5}, "mean_difference": -0.026, "mean_absolute_difference_as_percent_of_the_mean_size": 1.4, "mean_absolute_difference_in_changes_between_members_as_percent_of_their_mean_size": 6.8}, "PBEsol against r²SCAN": {"on_each_member's_sign": {"agree": 10, "disagree": 0}, "on_each_pair's_order": {"agree": 39, "disagree": 0, "too_close_to_tell": 6}, "mean_difference": 0.202, "mean_absolute_difference_as_percent_of_the_mean_size": 6.7, "mean_absolute_difference_in_changes_between_members_as_percent_of_their_mean_size": 11.8}}}, {"quantity": "shift from the substrate's own line, of a surface atom that the species has changed, in eV", "methods_and_checks": ["Plane-wave PAW DFT in VASP 6.6.1, as the difference of total energies with and without a core hole, corrected on a surface for the hole's periodic images. Each functional takes the same structure, which r²SCAN+rVV10 in our DFT code relaxed, mostly from a learned potential's proposal. Each element's binding energies are tied to one measured line, so the functionals' agreement on their size shows little, and it's their changes between members that test them. The runs have a frozen core, and on our test molecules r²SCAN's 2p shifts of Al, Si, P and S were on average 6 to 7% larger than all-electron PySCF's, by up to 0.6 eV, and some metals' were off by as large a share or more. A small shift whose initial- and final-state parts nearly cancel can be off by a larger one. A member with unlike atoms of an element gives the sort that its note names. Unless the quantity names an element, that atom can be of another element from one member to the next, as the one that binds comes first. Outside metals each face has its own zero, its vacuum level, so a change of binding energy between faces includes that of their potentials, and spectra wouldn't show it as it stands. Members can differ in their site and coverage, and their own records have the known errors."], "members": [{"member": "bare Al(111)", "note": "2p3/2 of surface Al bonded to 6 Al, and to Cl of the species; its sort is unchecked against measurements", "r²SCAN": 0.36, "RPBE": 0.38, "PBEsol": 0.38}, {"member": "bare Co(0001)", "note": "2p3/2 of surface Co bonded to 9 Co, and to Si of the species; its own record has a doubt; its sort is unchecked against measurements", "r²SCAN": 0.02, "RPBE": 0.03, "PBEsol": 0.0}, {"member": "bare Cu(111)", "note": "2p3/2 of surface Cu bonded to 9 Cu, and to Si of the species; its sort is unchecked against measurements", "r²SCAN": 0.47, "RPBE": 0.46, "PBEsol": 0.46}, {"member": "bare Mo(110)", "note": "3d5/2 of surface Mo bonded to 10 Mo, and to Si of the species; its sort is unchecked against measurements", "r²SCAN": -0.36, "RPBE": -0.36, "PBEsol": -0.36}, {"member": "bare Ru(0001)", "note": "3d5/2 of surface Ru bonded to 9 Ru, and to Si of the species; its sort is unchecked against measurements", "r²SCAN": -0.38, "RPBE": -0.37, "PBEsol": -0.38}, {"member": "bare Rh(111)", "note": "3d5/2 of surface Rh bonded to 9 Rh, and to Si of the species; its sort is unchecked against measurements", "r²SCAN": 0.01, "RPBE": -0.04, "PBEsol": -0.08}, {"member": "bare Pd(111)", "note": "3d5/2 of surface Pd bonded to 9 Pd, and to Si of the species; its sort is unchecked against measurements", "r²SCAN": 0.28, "RPBE": 0.22, "PBEsol": 0.19}, {"member": "bare Ta(110)", "note": "4f7/2 of surface Ta bonded to 10 Ta, and to Si and Cl of the species; the mean of 2 at 0.33 and 1 at 0.63 in r²SCAN; its sort is unchecked against measurements", "r²SCAN": 0.43, "RPBE": 0.4, "PBEsol": 0.39}, {"member": "bare W(110)", "note": "4f7/2 of surface W bonded to 10 W, and to Si and Cl of the species; its sort is unchecked against measurements", "r²SCAN": -0.15, "RPBE": -0.16, "PBEsol": -0.16}, {"member": "bare Ir(111)", "note": "4f7/2 of surface Ir bonded to 9 Ir, and to Si of the species; its sort is unchecked against measurements", "r²SCAN": -0.23, "RPBE": -0.24, "PBEsol": -0.26}], "agreement": {"margin": 0.1, "all methods": {"on_each_member's_sign": {"agree": 8, "disagree": 0, "too_close_to_tell": 2}, "on_each_pair's_order": {"agree": 36, "disagree": 0, "too_close_to_tell": 9}}, "RPBE against r²SCAN": {"on_each_member's_sign": {"agree": 8, "disagree": 0, "too_close_to_tell": 2}, "on_each_pair's_order": {"agree": 38, "disagree": 0, "too_close_to_tell": 7}, "mean_difference": -0.013, "mean_absolute_difference_as_percent_of_the_mean_size": 7.8, "mean_absolute_difference_in_changes_between_members_as_percent_of_their_mean_size": 7.9}, "PBEsol against r²SCAN": {"on_each_member's_sign": {"agree": 8, "disagree": 0, "too_close_to_tell": 2}, "on_each_pair's_order": {"agree": 36, "disagree": 0, "too_close_to_tell": 9}, "mean_difference": -0.027, "mean_absolute_difference_as_percent_of_the_mean_size": 11.5, "mean_absolute_difference_in_changes_between_members_as_percent_of_their_mean_size": 10.8}}}]}